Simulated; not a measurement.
{"formula": "NaCa2NpO6", "space_group": "R3", "property": "relaxed structure and formation energy", "method": {"name": "r²SCAN", "program": "dft", "known_error": "On compounds of Pa to Cm in our tests, with or without rVV10, it missed over 50 measured formation enthalpies by 0.07 to 0.08 eV per atom and 147 volumes by 2.2% on average."}, "notes": ["A learned potential took the relaxation's first steps, and DFT finished it. No distortion of lower symmetry was looked for, except any that an order of spins or orbitals brings, so the crystal may be unstable against one.", "The values with spin–orbit coupling rest on a further run, with no atom moved. All the others leave it out. With Pa to Cm we haven't tested the coupling's effect on the formation energy against measurement, and it can differ much between functionals and between programs.", "The hull is built from a list of measured and predicted phases of these elements, in the same method. Most of those were relaxed by a learned potential and then loosely by DFT, which in a few left the potential's cell as it was.", "In our tests the cohesive energies of Th to Cm missed by up to 1 eV per atom.", "A label such as Ca1 counts that element's sites, in the structure's order.", "The formation energy is relative to bcc Na, fcc Ca, α-Np and O₂ molecules.", "Our list of phases has no other structure of this formula, so none was compared.", "Neptunium has no stable isotope, so this crystal is radioactive.", "Where empty 5f levels set the gap, that in r²SCAN can be far narrower than a hybrid functional's, and we haven't tested it against measurement.", "With spin–orbit coupling a gap in r²SCAN is usually too narrow, so it needn't be nearer the real one than the gap without."], "values": {"formation_energy_eV_per_atom": -2.887, "energy_above_hull_meV_per_atom": 53, "cohesive_energy_eV_per_atom": 5.55, "band_gap_eV": 1.53, "gap_is_direct": true, "least_direct_gap_eV": 1.53, "density_g_per_cm3": 5.02, "volume_Å3_per_atom": 14.43, "magnetic_order": "none", "formation_energy_with_spin_orbit_eV_per_atom": -2.93, "band_gap_with_spin_orbit_eV": 1.19, "least_direct_gap_with_spin_orbit_eV": 1.2, "dimensions_of_bonding": 3, "is_polar": true, "nearest_neighbours_Å": {"Np–O": 2.01, "Ca–O": 2.3, "Na–O": 2.33}, "neighbours": {"Na": "6 O (3 at 2.33 and 3 at 2.51 Å) [NaO₆ octahedron, angles 81 to 102°]", "Ca1": "6 O (3 at 2.30 and 3 at 2.42 Å)", "Ca2": "6 O (3 at 2.33 and 3 at 2.49 Å) [CaO₆ octahedron, angles 66 to 110°]", "Np": "6 O (3 at 2.01 and 3 at 2.03 Å) [NpO₆ octahedron, angles 85 to 96°]", "O1": "1 Np at 2.01 Å, 2 Ca at 2.30 and 2.49 Å and 1 Na at 2.33 Å", "O2": "1 Np at 2.03 Å, 2 Ca at 2.33 and 2.42 Å and 1 Na at 2.51 Å"}, "shortest_distances_of_other_pairs_Å": {"Ca–Np": 3.18, "Na–Ca": 3.2}, "lowest_mixture_of_other_formulas": [{"formula": "Ca3NpO6", "space_group": "R-3", "share_of_atoms": 0.667, "formation_energy_eV_per_atom": -3.33, "structure_is_by_analogy": true}, {"formula": "Na2NpO4", "space_group": "Pbam", "share_of_atoms": 0.156, "formation_energy_eV_per_atom": -2.678, "structure_is_by_analogy": true}, {"formula": "Na5NpO6", "space_group": "C2/m", "share_of_atoms": 0.133, "formation_energy_eV_per_atom": -2.271, "structure_is_from": "the Materials Project"}, {"formula": "O2", "space_group": "C2/m", "share_of_atoms": 0.044, "formation_energy_eV_per_atom": -0.028, "structure_is_from": "the Materials Project"}], "energy_above_that_mixture_meV_per_atom": 53}, "structure": {"cell": {"a": 5.788, "c": 14.917}, "sites": [["Na", "3a", 0, 0, 0], ["Ca", "3a", 0, 0, 0.2147], ["Ca", "3a", 0, 0, 0.7275], ["Np", "3a", 0, 0, 0.5142], ["O", "9b", 0.0101, 0.7337, 0.5979], ["O", "9b", 0.0546, 0.3472, 0.1117]], "relaxed_in": "r²SCAN", "before_relaxation": {"source": "a calculated one from the Alexandria database", "space_group": "R3", "cell": {"a": 5.84, "c": 15.238}, "sites": [["Na", "3a", 0, 0, 0], ["Ca", "3a", 0, 0, 0.2144], ["Ca", "3a", 0, 0, 0.7281], ["Np", "3a", 0, 0, 0.5172], ["O", "9b", 0.0044, 0.7316, 0.6001], ["O", "9b", 0.0521, 0.3497, 0.1155]]}}, "notes_on_the_results": {"notes": ["Through its 6 O, Na shares a face with 1 Ca, edges with 3 Ca, and corners with 3 Ca and 6 Np. Through its 6 O, Ca1 shares a face with 1 Na, edges with 3 Np, and corners with 3 Na and 6 Ca (Ca–O–Ca 117 to 127°). Through its 6 O, Ca2 shares a face with 1 Np, edges with 3 Na, and corners with 6 Ca (Ca–O–Ca 117 to 127°) and 3 Np. Through its 6 O, Np shares a face with 1 Ca, edges with 3 Ca, and corners with 6 Na and 3 Ca.", "No moments survive from a start with parallel spins.", "The band gap is direct, at the zone-boundary point k = (0.5, 0, 0.5). The valence bands are as high at the zone-boundary point k = (0, 0, 1.5), to within 0.01 eV. Here k is in the reciprocal axes of the conventional cell."]}, "run_times": {"relaxation_and_ground_state": ["The learned potential PET-OMat, first guess at the structure, which DFT may not use (10 atoms): 9 s on 4 vCPUs (AMD EPYC).", "r²SCAN single point, 3 runs (10 atoms): from 7 s (50 k-points) to 25 s (4×4×4 k-mesh, spin-polarised) on 4 vCPUs (Intel Xeon), summing to 53 s.", "r²SCAN single point (10 atoms, 4×4×4 k-mesh, spin-polarised): 13 s on 16 vCPUs (AMD EPYC).", "r²SCAN relaxation (10 atoms, 4×4×4 k-mesh, 7 steps): 46 s on 4 vCPUs (Intel Xeon).", "r²SCAN single point with band energies, 3 runs (10 atoms, 4×4×4 k-mesh): from 13 s (bands at 22 k-points) to 36 s (bands at 82 k-points) on 4 vCPUs (Intel Xeon), summing to 76 s.", "r²SCAN+SOC single point with band energies (10 atoms, 50 k-points, bands at 9 k-points): 33 s on 4 vCPUs (Intel Xeon).", "r²SCAN+SOC single point with band energies (10 atoms, 50 k-points, with a search for the band edges over many further k-points): 44 s on 16 vCPUs (AMD EPYC).", "Together these used 30 vCPU-minutes."]}}